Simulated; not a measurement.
{"formula": "AgBS2", "space_group": "R3c", "property": "Seebeck coefficient against doping and temperature", "of": {"carriers": "electrons"}, "method": {"name": "Boltzmann equation at a constant relaxation time, on HSE06's bands with spin–orbit coupling, as our own script fitted them to its levels and r²SCAN's", "program": "The DFT code and BoltzTraP2 26.3.1", "known_error": "In our only tests with gaps over 1 eV in r²SCAN, on three oxides and TiCoSb, whose gaps reach 2.2 eV, it fell short of all 14 measured coefficients, typically by a third."}, "notes": ["BoltzTraP2 interpolated the bands from 83 k-points that symmetry leaves distinct, and misses further points near the edges by about 3 meV.", "Each mass is that of one parabolic band with as many electrons and the same conductivity or Seebeck coefficient.", "The values without an axis are for grains of all orientations side by side.", "While one sign of carrier conducts, the coefficient depends on how the relaxation time changes with energy, and not on its length. The second set of values has scattering in proportion to the density of states, which in doped crystals missed measurements by more, nearly always falling short, and sometimes had the wrong sign.", "The highest power factor is sought among the dopings of 10¹⁷ to 10²¹ per cm³ that give the coefficient the carriers' own sign, and leave the Fermi level within 0.5 eV of the gap.", "Doping only moves the Fermi level in the static crystal's bands, which is crude at 10²¹ per cm³. Phonon drag and polarons are left out, and whether the crystal can be so doped or so heated isn't calculated.", "The remaining notes are on the crystal's structure and ground state.", "r²SCAN puts Cu's and Ag's filled d levels too high, so such a compound's gap is typically 0.6 to 1.1 eV too narrow, and can close."], "caution": "The crystal's structure or ground state is in some doubt; see the notes after the results.", "structure": {"cell": {"a": 15.517, "c": 7.322}, "sites": [["Ag", "18b", 0.0131, 0.4686, 0], ["B", "18b", 0.021, 0.1208, 0.6265], ["S", "18b", 0.0429, 0.2461, 0.6417], ["S", "18b", 0.131, 0.0229, 0.1217]], "relaxed_in": "r²SCAN", "starting_structure": "a guess, made by putting other elements into another crystal's structure, and relaxing or resizing it with learned potentials"}, "values": {"net_doping_per_cm3": [1e+18, 1e+19, 1e+20, 1e+21], "seebeck_coefficient_microvolt_per_K": {"300 K": [-665, -467, -272, -100], "600 K": [-734, -536, -338, -143], "900 K": [-765, -566, -368, -169]}, "seebeck_coefficient_with_scattering_by_density_of_states_microvolt_per_K": {"300 K": [-606, -409, -217, -61], "600 K": [-697, -499, -303, -119], "900 K": [-750, -552, -355, -167]}, "seebeck_coefficient_by_axis_microvolt_per_K": {"a": {"300 K": [-657, -459, -265, -95], "600 K": [-726, -528, -330, -134], "900 K": [-753, -555, -356, -155]}, "c": {"300 K": [-675, -477, -281, -105], "600 K": [-744, -546, -348, -153], "900 K": [-777, -579, -380, -183]}}, "conductivity_over_relaxation_time_1e18_per_ohm_m_s": {"300 K": [0.016, 0.16, 1.5, 12], "600 K": [0.011, 0.11, 1.1, 9.3], "900 K": [0.0085, 0.085, 0.84, 7.4]}, "conductivity_over_relaxation_time_by_axis_1e18_per_ohm_m_s": {"a": {"300 K": [0.014, 0.13, 1.3, 10], "600 K": [0.0091, 0.09, 0.89, 7.4], "900 K": [0.0066, 0.066, 0.65, 5.6]}, "c": {"300 K": [0.02, 0.2, 1.9, 16], "600 K": [0.015, 0.15, 1.5, 13], "900 K": [0.012, 0.12, 1.2, 11]}}, "fermi_level_above_the_conduction_band_bottom_eV": {"300 K": [-0.14, -0.08, -0.02, 0.07], "600 K": [-0.34, -0.22, -0.1, 0.04], "900 K": [-0.56, -0.38, -0.2, 0.0]}, "conductivity_mass_in_electron_masses": {"300 K": [1.8, 1.8, 1.9, 2.3], "600 K": [2.5, 2.6, 2.6, 3.0], "900 K": [3.3, 3.3, 3.4, 3.8]}, "seebeck_mass_in_electron_masses": {"300 K": [3.8, 3.8, 3.8, 3.6], "600 K": [3.2, 3.2, 3.2, 2.8], "900 K": [2.7, 2.7, 2.7, 2.4]}, "highest_power_factor_over_relaxation_time_1e10_W_per_m_K2_s": {"300 K": 15, "600 K": 21, "900 K": 21}, "doping_at_that_power_factor_per_cm3": {"300 K": 4e+20, "600 K": 6e+20, "900 K": 7e+20}, "seebeck_coefficient_at_that_power_factor_microvolt_per_K": {"300 K": -164, "600 K": -188, "900 K": -196}, "gap_of_these_bands_eV": 3.01}, "ground_state": {"method": "r²SCAN", "program": "dft", "energy_above_hull_meV_per_atom": 0, "magnetic_order": "none"}, "notes_on_the_results": {"notes": ["The bands are r²SCAN's, corrected by a fit to HSE06's own levels at 36 k-points. Near the edges the fit misses a point that is left out of it by about 1 meV, on average.", "The bands have a gap of 3.01 eV, against a gap of 2.29 eV in r²SCAN with spin–orbit coupling.", "Within 0.3 eV of their bottom, the conduction bands have minima at a point near k = (0, 0.3, 0.25) (6 valleys) and at Γ (one valley, 0.29 eV higher). Here k is in the reciprocal axes of the conventional cell. Valleys with a barrier of under 15 meV between them count as one.", "The remaining notes are on the crystal's structure and ground state.", "Only estimates put some other structures of this formula higher, so one may still be lower. They rest partly on stored DFT results in the DFT code's r²SCAN+rVV10, shifted by a fit to the scale of the DFT code's r²SCAN, and partly on a structure that a learned potential relaxed, and DFT didn't."]}, "run_times": {"this_property": ["r²SCAN+SOC single point with band energies, 5 runs (24 atoms, 28 k-points): from 23 s (bands at 6 k-points) to 99 s (bands at 48 k-points) on 16 vCPUs (AMD EPYC), summing to 4.6 min.", "Gaussian-process model of a hybrid's correction to the bands, 3 runs: 1 to 2 s each on 4 vCPUs, summing to 5 s.", "HSE06+SOC single point with band energies, 5 runs (24 atoms, 3×3×3 k-mesh, bands at 6 k-points, light settings): 9.2 to 12 min each on 16 vCPUs (AMD EPYC), summing to 53 min.", "BoltzTraP2, band interpolation and Boltzmann transport (24 atoms, 28 bands, 83 irreducible k-points): 5 s on 4 vCPUs (AMD EPYC).", "BoltzTraP2, band interpolation and search for valleys (24 atoms, 28 bands, 83 irreducible k-points): 3 s on 4 vCPUs (AMD EPYC).", "Together these used 15 vCPU-hours."]}}